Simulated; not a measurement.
{"formula": "RhAuZn2", "space_group": "P4/mmm", "property": "optical response and colour of a metal", "method": {"name": "r²SCAN", "program": "dft", "known_error": "In our tests on 21 metals, its reflectance near 633 nm missed the measured one by 4 percentage points in the median, but by 19 to 28 in copper, TiN and AuAl₂, and in an earlier test by 38 in VN."}, "notes": ["The spectrum is that of independent particles, without local fields or spin–orbit coupling. The free electrons' damping isn't calculated, but taken as 0.1 eV. The transitions between bands are smeared by 0.1 eV, and their lifetimes, which would smooth peaks and dips, are left out.", "A reflectance is a flat surface's at normal incidence, and the colour is that of its mirror reflection in daylight. They and ε are means over polarisations. The film is free-standing and has that mean ε, and the sunlight is AM1.5G. The sphere is far smaller than the wavelength, and a value for a range is a mean over photon energy.", "r²SCAN puts the filled d bands of Au too high, so any transitions from them begin too low, in a true metal by some tenths of an eV.", "The lowest plasmon is taken as the first energy at which ε₁ rises through zero with an ε₂ under 2, or under 5 if that zero is sharp. The strongest peak of energy loss can lie far higher. Over 8 eV ε₁ often grazes zero, so the plasmon can be many eV wide, and another zero could have counted. Its energy hasn't been tested against measurement."], "structure": {"cell": {"a": 3.142, "c": 5.825}, "sites": [["Rh", "1a", 0, 0, 0], ["Au", "1b", 0, 0, 0.5], ["Zn", "2h", 0.5, 0.5, 0.231]], "relaxed_in": "r²SCAN", "starting_structure": "a calculated one from the Open Quantum Materials Database"}, "values": {"unscreened_plasma_energy_of_free_electrons_eV": 5.77, "least_unscreened_plasma_energy_over_polarisations_eV": 4.88, "polarisation_of_plasmon_and_onset": "across c", "lowest_plasmon_eV": 12.53, "interband_onset_eV": null, "reflectance_percent": {"450 nm": 49, "550 nm": 62, "633 nm": 66, "650 nm": 67}, "permittivity_at_633_nm": {"ε1": -11, "ε2": 16}, "interband_ε2": {"0.5 eV": 35, "0.75 eV": 55, "1 eV": 34, "1.25 eV": 28, "1.5 eV": 25, "2 eV": 15, "3 eV": 7.8, "5 eV": 7.6}, "plasmonic_quality_−ε1/ε2_at_633_nm": 0.68, "colour_CIELAB": {"L*": 83, "a*": -1, "b*": 11, "C*": 11}, "sunlight_absorbed_by_an_opaque_piece_percent": 35, "daylight_through_a_10_nm_film_percent": 31, "width_of_hyperbolic_range_eV": 0.0, "absorption_of_a_small_sphere_in_water_um2_per_um3": {"400 to 700 nm": 24, "700 to 1350 nm": 4.4}, "mean_interband_ε2_from_800_to_2500_nm": 36}, "ground_state": {"method": "r²SCAN", "program": "dft", "energy_above_hull_meV_per_atom": 23, "magnetic_order": "none"}, "notes_on_the_results": {"notes": ["The free electrons' plasma energy is 5.77 eV (6.2 across c and 4.9 along c). The plasmon is given for light polarised across c, where the crystal conducts best. That polarisation's ε₁ first rises through zero at 3.31 eV, but with an ε₂ of 8.0 that is too damped to count as a plasmon. The lowest zero that is sharp, or has little loss, is the plasmon at 12.53 eV.", "Up to 8 eV, the mean ε₂ of the transitions between bands has a local peak of 56 at 0.8 eV. For light polarised across c, the ε₂ of the transitions between bands is already over 1 at 0.3 eV, the lowest energy that is looked at, so no onset is given. A clear window, in which it stays under 1 just above the plasmon, is looked for only where the plasmon lies under 5 eV.", "At 633 nm, depending on the polarisation, it reflects 69% across c and 60% along c, a contrast of 10 points by the unrounded values.", "The absorption of a small sphere of it in water has no strong, clear peak between 0.5 and 5 eV, but rises to 60 μm² per μm³ by 5 eV. The sphere's plasmon needs ε₁ near −3.5 and a small ε₂.", "From 6.64 eV to 7.47 eV, ε₁ is negative for one polarisation and positive for another, and that is the widest of several such stretches. But to count as hyperbolic it has to be larger in size than ε₂ in both, and no such range is 0.05 eV wide. Within that stretch it comes nearest at 7.42 eV, where ε is −0.38 + 4.7i across c and 0.55 + 6.4i along c.", "The remaining notes are on the crystal's structure and ground state.", "The crystal lies 23 meV per atom above another structure of this formula, one from OQMD in space group P4/mmm too but with its atoms arranged differently."]}, "run_times": {"this_property": ["r²SCAN single point with independent-particle optics (4 atoms, 980 k-points, 245-point k-mesh for the optics, 55 bands, k·p interpolation between the k-points): 27 s on 4 vCPUs (AMD EPYC)."]}}